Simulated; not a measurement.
{"formula": "Bi2Se2Cl7", "space_group": "P4/n", "property": "electric field gradients and quadrupole couplings", "method": {"name": "r²SCAN+rVV10", "program": "dft", "known_error": "In our tests on 74 crystals, 83 quadrupole couplings of various elements lay typically 10% from the measured ones, and within 25% four times in five, though small ones can be far off."}, "notes": ["The gradients are for atoms at rest. Vzz is the tensor's principal value of largest size. A coupling is the size of eQVzz/h, for the isotope's tabulated quadrupole moment Q (Stone, IAEA, INDC(NDS)-0833, 2021, and for Bi arXiv:2503.19488). A site's number counts its element's sites in the structure's order. The gradients are calculated with harder PAW data than usual, which can change the gradients at elements other than Bi by about a tenth.", "Spin–orbit coupling is left out, which can move the gradients at and beside Bi. In our tests it moved some heavy elements' by next to nothing, and Bi's in Bi₂Se₃ by over half."], "caution": "The crystal's structure or ground state is in some doubt; see the notes after the results.", "structure": {"origin_choice": 2, "cell": {"a": 10.79, "c": 9.847}, "sites": [["Bi", "8g", 0.0195, 0.6435, 0.1546], ["Se", "8g", 0.1191, 0.3263, 0.4124], ["Cl", "2a", 0.25, 0.75, 0], ["Cl", "2c", 0.25, 0.25, 0.8068], ["Cl", "8g", 0.0234, 0.8837, 0.2806], ["Cl", "8g", 0.0521, 0.1433, 0.0648], ["Cl", "8g", 0.1114, 0.8469, 0.6302]], "relaxed_in": "r²SCAN+rVV10", "starting_structure": "a calculated one from the Materials Project"}, "values": {"sites": {"Bi": {"Vzz_1e21_V_per_m2": -21.5, "asymmetry": 0.68, "Vzz_axis": "at 30° to its shortest bond (to Cl)", "isotope": "209Bi", "quadrupole_coupling_size_MHz": 220, "highest_NQR_line_MHz": 35.2}, "Se": {"Vzz_1e21_V_per_m2": -30.8, "asymmetry": 0.67}, "Cl1": {"Vzz_1e21_V_per_m2": -1.16, "asymmetry": 0.0, "isotope": "35Cl", "quadrupole_coupling_size_MHz": 2.29, "highest_NQR_line_MHz": 1.14}, "Cl2": {"Vzz_1e21_V_per_m2": -7.56, "asymmetry": 0.0, "isotope": "35Cl", "quadrupole_coupling_size_MHz": 14.9, "highest_NQR_line_MHz": 7.47}, "Cl3": {"Vzz_1e21_V_per_m2": 10.8, "asymmetry": 0.74, "isotope": "35Cl", "quadrupole_coupling_size_MHz": 21.3, "highest_NQR_line_MHz": 11.6}, "Cl4": {"Vzz_1e21_V_per_m2": 9.0, "asymmetry": 0.54, "isotope": "35Cl", "quadrupole_coupling_size_MHz": 17.8, "highest_NQR_line_MHz": 9.32}, "Cl5": {"Vzz_1e21_V_per_m2": 13.7, "asymmetry": 0.29, "isotope": "35Cl", "quadrupole_coupling_size_MHz": 27.0, "highest_NQR_line_MHz": 13.7}}}, "ground_state": {"method": "r²SCAN+rVV10", "program": "dft", "energy_above_hull_meV_per_atom": 0, "magnetic_order": "none"}, "notes_on_the_results": {"notes": ["By Löwdin's projections, Bi's p orbital along the axis of Vzz holds 0.64 electrons, and the two across it 0.59 each on average. These counts move charge from anions to cations, so they compare only between sites with like neighbours, and to about 0.03 electron. In our tests an imbalance of under 0.2 electron followed the gradient poorly.", "The remaining notes are on the crystal's structure and ground state.", "Spin–orbit coupling narrows the gap in r²SCAN+rVV10 little, if at all. In our tests on such compounds of Pb, Bi or Po, that gap was typically 20 to 30% narrower than HSE06's, which may itself be too wide."]}, "run_times": {"this_property": ["r²SCAN+rVV10 single point with electric field gradients (44 atoms, 36 k-points, 800 eV cutoff): 82 s on 16 vCPUs (AMD EPYC).", "r²SCAN+rVV10 single point (44 atoms, 36 k-points): 45 s on 16 vCPUs (AMD EPYC).", "Together these used 34 vCPU-minutes."]}}